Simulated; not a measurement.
{"formula": "MgPtO3", "space_group": "R3c", "property": "spin–orbit splittings at the band edges", "method": {"name": "r²SCAN with spin–orbit coupling", "program": "dft", "known_error": "In our tests on 11 semiconductors with no atom heavier than tellurium, r²SCAN's split-off energies were typically 5% under the measured ones (in Carrier and Wei, arXiv:cond-mat/0403409), while its gaps are usually too narrow, and its spin splittings have had only one test against measurement (Sakano et al., arXiv:1205.3005)."}, "notes": ["The bands, and so the gap, were made self-consistent with spin–orbit coupling, with no atom moved.", "Coordinates of k are in the reciprocal axes of the conventional cell.", "The remaining notes are on the crystal's structure and ground state.", "In our tests on compounds of Rh, Ir, Pd, Pt or Au with oxygen or a halogen, the gap in r²SCAN was typically 30 to 50% narrower than HSE06's, which may itself be too wide."], "caution": "Some of these results are doubtful; see the notes after them.", "structure": {"cell": {"a": 5.149, "c": 13.722}, "sites": [["Mg", "6a", 0, 0, 0], ["Pt", "6a", 0, 0, 0.2027], ["O", "18b", 0.0348, 0.3631, 0.273]], "relaxed_in": "r²SCAN", "starting_structure": "a calculated one from the Open Quantum Materials Database"}, "values": {"r²SCAN_gap_without_the_coupling_eV": 1.61, "r²SCAN_gap_with_the_coupling_eV": 1.51, "valence_top_at": "near k = (0.22, 0.39, 1)", "conduction_bottom_at": "near k = (0.04, 0.47, 0.97)", "valence_spin_splitting_meV": 150, "conduction_spin_splitting_meV": 36, "conduction_spin_splitting_coefficient_α_eV_Å": 0.36}, "ground_state": {"method": "r²SCAN", "program": "dft", "energy_above_hull_meV_per_atom": 21, "magnetic_order": "none"}, "notes_on_the_results": {"notes": ["r²SCAN's gap with the coupling, 1.51 eV, is well under HSE06's with spin–orbit coupling, 2.73, which can make the spin splittings many times too large.", "Without the coupling, neither edge is a threefold level that lies clear of the other bands, so no split-off energy is given.", "Spins at the valence edge: the band's two branches lie 149 meV apart. The edge is a valley away from the k-points at which time reversal makes them meet, so it has no linear coefficient. Of such points the band comes nearest to the edge at the zone-boundary point k = (0, 0.5, 1), 65 meV lower, near which its branches part by 2αk, with α of 0.32 eV Å along [1 0 0], 0.21 roughly along [1 3 1], and next to nothing at right angles to both.", "Spins at the conduction edge: the band's two branches lie 36 meV apart. The edge lies 0.054 Å⁻¹ from the zone-boundary point k = (0, 0.5, 1), where time reversal makes them meet, and 9.9 meV lower than the band there. Near that point they part by 2αk, with a linear coefficient α of 0.36 eV Å along [1 0 0], 0.16 roughly along [1 2 −1], and next to nothing at right angles to both. The spins mix Rashba's pattern with Dresselhaus's. Their component along any one axis makes up at most 83% of their squared length, with each direction of k weighted by its splitting squared. The points that are equivalent to it, or nearly, have other axes, and over them all the share is 46%. Rashba's pattern makes up 58% of the spins' squared length, with the same weights."]}, "run_times": {"this_property": ["r²SCAN+SOC single point with band energies (10 atoms, 108 k-points, with a search for the band edges over many further k-points): 21 s on 16 vCPUs (AMD EPYC)."]}}